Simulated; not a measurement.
{"formula": "NaCa2BiCl8", "space_group": "P2/m", "property": "Bader charges", "method": {"name": "r²SCAN+rVV10, with Bader's analysis of the density", "program": "our DFT code", "known_error": "In our tests on over 100 crystals, our DFT code's and VASP's mean charges of an element differed by 0.01 e in the median, and by about 0.3 e at most, in perchlorates, where our DFT code's match a calculation with all the electrons."}, "notes": ["Sites are numbered by element in the order of the structure's list, and are given only where an element's atoms differ by 0.05 e or more.", "A Bader charge is not an oxidation state: in a salt it's usually smaller, and in an alloy it also counts how the atoms share the space.", "Our own script averages the atoms' charges, and gives any maximum of the density on a bond between two like atoms of a non-metal or metalloid to those atoms.", "The values leave out spin–orbit coupling.", "The remaining notes are on the crystal's structure and ground state.", "Without spin–orbit coupling, the gap in r²SCAN+rVV10 of a compound of Pb, Bi or Po can be far wider than the real one, as it is in PbTe and Bi₂Te₃.", "With spin–orbit coupling a gap in r²SCAN+rVV10 is usually too narrow, so it needn't be nearer the real one than the gap without."], "values": {"mean_charges_e": {"Na": 0.89, "Ca": 1.61, "Bi": 1.8, "Cl": -0.74}, "charges_of_unlike_sites_e": {"Cl1": -0.8, "Cl2": -0.72, "Cl3": -0.71}, "mean_basin_volumes_Å3": {"Na": 9.2, "Ca": 13.3, "Bi": 20.3, "Cl": 34.0}}, "structure": {"cell": {"a": 6.156, "b": 8.268, "c": 6.482, "beta": 90.34}, "sites": [["Na", "1a", 0, 0, 0], ["Ca", "2l", 0.5, 0.2394, 0.5], ["Bi", "1b", 0, 0.5, 0], ["Cl", "2m", 0.2623, 0, 0.3394], ["Cl", "2n", 0.2581, 0.5, 0.3477], ["Cl", "4o", 0.2429, 0.2577, 0.843]], "relaxed_in": "r²SCAN+rVV10", "starting_structure": "a calculated one from the Alexandria database"}, "ground_state": {"method": "r²SCAN+rVV10", "program": "our DFT code", "energy_above_hull_meV_per_atom": 19, "magnetic_order": "none"}, "run_times": {"this_property": ["Our DFT code, r²SCAN+rVV10 single point with Bader charges (12 atoms, 108 k-points): 14 s on 16 vCPUs (Intel Xeon)."]}}